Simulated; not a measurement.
{"formula": "KNbI6", "space_group": "F-43m", "property": "Bader charges", "method": {"name": "r²SCAN+rVV10, with Bader's analysis of the density", "program": "our DFT code", "known_error": "In our tests on over 100 crystals, our DFT code's and VASP's mean charges of an element differed by 0.01 e in the median, and by about 0.3 e at most, in perchlorates, where our DFT code's match a calculation with all the electrons."}, "notes": ["A Bader charge is not an oxidation state: in a salt it's usually smaller, and in an alloy it also counts how the atoms share the space.", "Our own script averages the atoms' charges, and gives any maximum of the density on a bond between two like atoms of a non-metal or metalloid to those atoms.", "The values leave out spin–orbit coupling.", "The remaining notes are on the crystal's structure and ground state.", "With spin–orbit coupling a gap in r²SCAN+rVV10 is usually too narrow, so it needn't be nearer the real one than the gap without."], "caution": "The crystal's structure or ground state is in some doubt; see the notes after the results.", "values": {"mean_charges_e": {"K": 0.89, "Nb": 1.81, "I": -0.45}, "mean_basin_volumes_Å3": {"K": 25.5, "Nb": 14.1, "I": 48.8}}, "structure": {"cell": {"a": 11.245}, "sites": [["K", "4a", 0, 0, 0], ["Nb", "4c", 0.25, 0.25, 0.25], ["I", "24g", 0.0044, 0.25, 0.25]], "relaxed_in": "r²SCAN+rVV10", "starting_structure": "a calculated one, made by putting other elements into a structure from the Materials Project or the Crystallography Open Database and relaxing it with the learned potential PET-OMat"}, "ground_state": {"method": "r²SCAN+rVV10", "program": "our DFT code", "energy_above_hull_meV_per_atom": 71, "magnetic_order": "none"}, "notes_on_the_results": {"notes": ["The basins leave out 6% of the cell, where the density is under 0.001 electrons per bohr³.", "The remaining notes are on the crystal's structure and ground state.", "The crystal's relaxation began in space group R3m with 8 atoms in the primitive cell, and ended within 0.03 Å of the higher symmetry of space group F-43m.", "At its size, the gap in r²SCAN+rVV10 is typically 20 to 40% too narrow, by our tests, and can be under half the real one."]}, "run_times": {"this_property": ["Our DFT code, r²SCAN+rVV10 single point with Bader charges (8 atoms, 5×5×5 k-mesh): 73 s on 4 vCPUs (Intel Xeon)."]}}